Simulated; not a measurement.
{"formula": "Zr3Au4", "space_group": "I4/mmm", "property": "electric field gradients and quadrupole couplings", "method": {"name": "r²SCAN", "program": "dft", "known_error": "These runs use's own PAW data, which differ from the ground state's."}, "notes": ["The gradients are for atoms at rest. Vzz is the tensor's principal value of largest size. A coupling is the size of eQVzz/h, for the isotope's tabulated quadrupole moment Q (Stone, IAEA, INDC(NDS)-0833, 2021). A site's number counts its element's sites in the structure's order.", "Spin–orbit coupling is left out, which can move the gradients at and beside Au. In our tests it moved some heavy elements' by next to nothing, and Bi's in Bi₂Se₃ by over half."], "caution": "Some of these results are doubtful; see the notes after them.", "values": {"sites": {"Zr1": {"Vzz_1e21_V_per_m2": -1.16, "asymmetry": 0.0, "isotope": "91Zr", "quadrupole_coupling_size_MHz": 4.96, "highest_NQR_line_MHz": 1.49}, "Zr2": {"Vzz_1e21_V_per_m2": 4.15, "asymmetry": 0.0, "isotope": "91Zr", "quadrupole_coupling_size_MHz": 17.6, "highest_NQR_line_MHz": 5.29}, "Au1": {"Vzz_1e21_V_per_m2": -18.2, "asymmetry": 0.0, "Vzz_axis": "along c (towards a neighbouring Zr)", "isotope": "197Au", "quadrupole_coupling_size_MHz": 240, "highest_NQR_line_MHz": 120}, "Au2": {"Vzz_1e21_V_per_m2": -4.93, "asymmetry": 0.0, "Vzz_axis": "along c (along its bonds to Au and Zr)", "isotope": "197Au", "quadrupole_coupling_size_MHz": 65.2, "highest_NQR_line_MHz": 32.6}}}, "structure": {"cell": {"a": 3.556, "c": 21.497}, "sites": [["Zr", "2a", 0, 0, 0], ["Zr", "4e", 0, 0, 0.2943], ["Au", "4e", 0, 0, 0.1392], ["Au", "4e", 0, 0, 0.4322]], "relaxed_in": "r²SCAN", "starting_structure": "a calculated one from the Alexandria database"}, "ground_state": {"method": "r²SCAN", "program": "dft", "energy_above_hull_meV_per_atom": 19, "magnetic_order": "none"}, "notes_on_the_results": {"notes": ["By Löwdin's projections in the DFT code, Au1's d orbitals hold 9.57 electrons, and dxy + dx²−y² − (dxz + dyz)/2 − dz² is +0.04, with z along the axis of Vzz; Au2's d orbitals hold 9.58 electrons, and dxy + dx²−y² − (dxz + dyz)/2 − dz² is +0.02, with z along the axis of Vzz. These counts move charge from anions to cations, so they compare only between sites with like neighbours, and to about 0.03 electron. A positive imbalance makes Vzz more positive, but uneven p orbitals, which aren't counted, often outweigh it.", "The gradient at Au1 and Au2 is less sure than the known error says. Those of linear gold(I) were 11 to 38% too small, and those of square-planar gold(III) up to 1.9 mm/s off, most of all where the measured one is near zero.", "At Zr1 and Zr2, a coarser mesh of k-points may change the gradient by up to a quarter, or by 0.04 × 10²¹ V/m² where it is small."]}, "run_times": {"this_property": ["r²SCAN single point with electric field gradients (7 atoms, 3,125 k-points): 59 s on 4 vCPUs (Intel Xeon).", "r²SCAN single point with electric field gradients on a coarser k-mesh as a check (7 atoms, 1,600 k-points): 54 s on 4 vCPUs (Intel Xeon).", "r²SCAN single point (7 atoms, 675 k-points): 16 s on 4 vCPUs (AMD EPYC).", "Together these used 8.6 vCPU-minutes."]}}